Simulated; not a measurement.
{"formula": "Y3P2Se", "space_group": "Immm", "property": "orbital make-up of the electronic states", "method": {"name": "r²SCAN, with Löwdin's projections of the states", "program": "our DFT code", "known_error": "In our tests on 61 crystals, our DFT code and VASP agreed within 0.05 eV on a centre and 1 point on a share nine times in ten, but another choice of orbitals often changes a share by 10 to 60% of itself, and typically moves a centre by 0.1 eV, or by 0.3 for an early metal's d and 0.7 for a metal's p."}, "notes": ["Our DFT code projects the states on free atoms' orbitals, made orthogonal by Löwdin's method, and our own script averages over energy, so counts and shares are approximate.", "A shell's centre is the mean energy of the middle 80% of its filled states, over all its element's atoms, and its marks are the means around their 10% and 90% points. Its count includes its share of the bonds, so a formally empty shell has one too.", "Energies are from the Fermi level, and states are counted down to −17 eV. A shell may have gaps between its marks, so its centre is a mean and needn't be a level. Weight in a distant band can pull a mark far out, and the centre too.", "Densities of states are of both spins, and are converged to about 5%, except beside narrow peaks and in dips. Those at the Fermi level are averaged over about 0.1 eV, so beside a steep edge they take in its tail.", "The rest of the states lies in shells that aren't named, such as most elements' outer s, or in no orbital, as between the atoms. Most metals' empty p shells aren't projected on, so their neighbours' counts and shares take in part of that weight.", "The d shell of Y is wide enough to take in part of the neighbours' states, so its weight in the filled states and at the Fermi level can be too high.", "These states are calculated without spin–orbit coupling, which would split Se 4p."], "values": {"filled_shells": {"Y 4d": {"electrons_per_atom": 2.0, "centre_eV": null, "lower_mark_eV": null, "upper_mark_eV": -1.0}, "P 3p": {"electrons_per_atom": 4.0, "centre_eV": -3.19, "lower_mark_eV": -4.5, "upper_mark_eV": -2.3}, "Se 4p": {"electrons_per_atom": 4.6, "centre_eV": -4.75, "lower_mark_eV": -5.6, "upper_mark_eV": -3.3}}, "states_at_the_fermi_level_per_eV_per_atom": 0.25, "mean_states_per_eV_per_atom_in_ranges_from_the_fermi_level": {"−1.5 to 0 eV": 0.11, "−0.3 to 0 eV": 0.22, "0 to 0.3 eV": 0.28, "0 to 1.5 eV": 0.42}, "shares_at_the_fermi_level_percent": {"Y 4d": 82, "P 3p": 9, "Se 4p": 4, "the rest": 6}, "states_at_the_fermi_level_per_eV_per_atom_of_its_element": {"Y 4d": 0.41, "P 3p": 0.069, "Se 4p": 0.058}}, "structure": {"cell": {"a": 4.025, "b": 5.699, "c": 12.135}, "sites": [["Y", "2a", 0, 0, 0], ["Y", "4i", 0, 0, 0.3231], ["P", "4j", 0.5, 0, 0.1643], ["Se", "2d", 0.5, 0, 0.5]], "relaxed_in": "r²SCAN", "starting_structure": "a calculated one from the Open Quantum Materials Database"}, "ground_state": {"method": "r²SCAN", "program": "our DFT code", "energy_above_hull_meV_per_atom": 0, "magnetic_order": "none"}, "notes_on_the_results": {"notes": ["Part of Y 4d lies far down, among the s bands, which pull its lower mark down to −9.7 eV, and can pull its centre too, which comes out at −3.84 eV, so neither is given as a value.", "Within 1.5 eV of the Fermi level the density of states, per eV and atom and averaged over about 0.1 eV, is highest (0.61) at the upper end of that range. Within 1.5 eV of the Fermi level it is lowest (0.008) at −1.40 eV."]}, "run_times": {"this_property": ["Our DFT code, r²SCAN single point with density of states (6 atoms, 9×9×9 k-mesh, 17×17×17 k-mesh for the density of states): 17 s on 16 vCPUs (AMD EPYC)."]}}